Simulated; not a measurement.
{"formula": "Na3AmSb2", "space_group": "P-3m1", "property": "Bader charges", "method": {"name": "r²SCAN+rVV10, with Bader's analysis of the density", "program": "our DFT code", "known_error": "In our tests on over 100 crystals, our DFT code's and VASP's mean charges of an element differed by 0.01 e in the median, and by about 0.3 e at most, in perchlorates, where our DFT code's match a calculation with all the electrons."}, "notes": ["A Bader charge is not an oxidation state: in a salt it's usually smaller, and in an alloy it also counts how the atoms share the space.", "Our own script averages the atoms' charges, and gives any maximum of the density on a bond between two like atoms of a non-metal or metalloid to those atoms.", "Electrons between the atoms, as in an electride, count as an atom's unless the density has a maximum there.", "The values leave out spin–orbit coupling.", "The remaining notes are on the crystal's structure and ground state.", "Nearly all the compounds of Am from which the hull is built are copies of like elements' compounds, so a missing competing phase is likelier than usual.", "A partly filled 5f shell has several states in r²SCAN, and a calculation can end in one that is up to 0.1 eV per atom above the lowest, with another gap and another ranking of the magnetic orders. In our tests, r²SCAN's volumes for metals with moments on americium ran from 4 to 15% too large. In our tests against measurement, r²SCAN bound trivalent americium too weakly, by about 0.8 eV for each Am atom, and tetravalent by 0.4. So it can make americium divalent where it really isn't.", "The ground state's moments on americium are the spins alone, without the orbital moments that spin–orbit coupling brings. In trivalent americium, the usual kind, the orbital moment cancels the spin, so americium may really have no moment.", "DFT can miss strong correlation in the 5f bands of americium, so the real states at the Fermi level may be quite different.", "r²SCAN+rVV10 can give a metal moments that are too large, or that the real one lacks, and can choose the wrong order."], "structure": {"cell": {"a": 5.033, "c": 7.423}, "sites": [["Na", "1a", 0, 0, 0], ["Na", "2d", "1/3", "2/3", 0.1736], ["Am", "1b", 0, 0, 0.5], ["Sb", "2d", "1/3", "2/3", 0.7203]], "relaxed_in": "r²SCAN+rVV10", "starting_structure": "a guess, made by putting other elements into another crystal's structure, with its cell estimated from like compounds, by learned potentials and a fit to DFT's volumes"}, "values": {"mean_charges_e": {"Na": 0.78, "Am": 1.26, "Sb": -1.8}, "mean_basin_volumes_Å3": {"Na": 10.2, "Am": 26.4, "Sb": 52.9}}, "ground_state": {"method": "r²SCAN+rVV10", "program": "our DFT code", "energy_above_hull_meV_per_atom": 46, "magnetic_order": "antiferromagnetic"}, "run_times": {"this_property": ["Our DFT code, r²SCAN+rVV10 single point with Bader charges (12 atoms, 400 k-points, spin-polarised): 63 s on 16 vCPUs (Intel Xeon)."]}}